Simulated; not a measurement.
{"formula": "Bi2In2Se5", "space_group": "P-3m1", "property": "Seebeck coefficient against doping and temperature", "of": {"carriers": "holes"}, "method": {"name": "Boltzmann equation at a constant relaxation time, on r²SCAN's bands with spin–orbit coupling and without rVV10", "program": "The DFT code and BoltzTraP2 26.3.1", "known_error": "In our tests on six undoped semimetals at 300 K, it had the wrong sign in four, and missed the measured coefficients by 9 to 177 μV/K. In later tests with the DFT code on ScAs and WSi₂, whose bands overlap by over 1 eV, it had the right signs, and missed their small coefficients by up to 7 μV/K. Our only test on a doped crystal whose bands overlap by over 0.1 eV in r²SCAN was Cu₃SbSe₄, which is really a semiconductor, and there it missed measured coefficients by up to 340 μV/K. Our checks add no k-points between the lines that a note describes, so a value can occasionally be off by several times what they show, above all where many bands cross near an edge, as in a supercell."}, "notes": ["Each mass is that of one parabolic band with as many holes and the same conductivity or Seebeck coefficient. Those are of the holes alone, and count the undoped crystal's own among them.", "The values without an axis are for grains of all orientations side by side.", "While one sign of carrier conducts, the coefficient depends on how the relaxation time changes with energy, and not on its length. The second set of values has scattering in proportion to the density of states, which in doped crystals missed measurements by more, nearly always falling short, and sometimes had the wrong sign. Among undoped semimetals it had the measured sign in CoSi, NbP, NbAs, TaAs and ScAs, but on r²SCAN's bands not in Fe₂VAl.", "Doping only moves the Fermi level in the static crystal's bands, which is crude at 10²¹ per cm³. Phonon drag and polarons are left out, and whether the crystal can be so doped or so heated isn't calculated."], "caution": "Some of these results are doubtful; see the notes after them.", "structure": {"cell": {"a": 4.157, "c": 16.326}, "sites": [["Bi", "2c", 0, 0, 0.322], ["In", "2d", "1/3", "2/3", 0.1005], ["Se", "1a", 0, 0, 0], ["Se", "2d", "1/3", "2/3", 0.4157], ["Se", "2d", "1/3", "2/3", 0.799]], "relaxed_in": "r²SCAN+rVV10", "starting_structure": "a calculated one from the Alexandria database"}, "values": {"net_doping_per_cm3": [1e+18, 1e+19, 1e+20, 1e+21], "seebeck_coefficient_microvolt_per_K": {"300 K": [6, 6, 10, 19], "600 K": [4, 4, 8, 27], "900 K": [-3, -3, 1, 22]}, "seebeck_coefficient_with_scattering_by_density_of_states_microvolt_per_K": {"300 K": [8, 8, 9, -10], "600 K": [4, 4, 4, -7], "900 K": [2, 2, 2, 2]}, "seebeck_coefficient_by_axis_microvolt_per_K": {"a": {"300 K": [10, 10, 12, 16], "600 K": [12, 12, 15, 27], "900 K": [8, 9, 11, 28]}, "c": {"300 K": [-19, -17, -3, 31], "600 K": [-37, -36, -26, 24], "900 K": [-52, -52, -47, -10]}}, "conductivity_over_relaxation_time_1e18_per_ohm_m_s": {"300 K": [51, 51, 51, 70], "600 K": [57, 57, 57, 69], "900 K": [63, 63, 63, 69]}, "conductivity_over_relaxation_time_by_axis_1e18_per_ohm_m_s": {"a": {"300 K": [66, 66, 67, 88], "600 K": [71, 71, 72, 86], "900 K": [77, 77, 78, 87]}, "c": {"300 K": [21, 21, 20, 35], "600 K": [29, 29, 28, 33], "900 K": [36, 36, 35, 33]}}, "undoped_seebeck_coefficient_microvolt_per_K": {"300 K": 6, "600 K": 4, "900 K": -3}, "undoped_seebeck_coefficient_with_scattering_by_density_of_states_microvolt_per_K": {"300 K": 8, "600 K": 4, "900 K": 2}, "undoped_seebeck_coefficient_by_axis_microvolt_per_K": {"a": {"300 K": 10, "600 K": 12, "900 K": 8}, "c": {"300 K": -19, "600 K": -37, "900 K": -53}}, "undoped_conductivity_over_relaxation_time_1e18_per_ohm_m_s": {"300 K": 51, "600 K": 57, "900 K": 63}, "undoped_conductivity_over_relaxation_time_by_axis_1e18_per_ohm_m_s": {"a": {"300 K": 66, "600 K": 71, "900 K": 77}, "c": {"300 K": 21, "600 K": 29, "900 K": 36}}, "undoped_carriers_of_each_sign_per_cm3": {"300 K": 3.4e+20, "600 K": 4.2e+20, "900 K": 5.7e+20}, "fermi_level_below_the_valence_band_top_eV": {"300 K": [0.14, 0.15, 0.16, 0.28], "600 K": [0.14, 0.15, 0.16, 0.26], "900 K": [0.14, 0.15, 0.16, 0.25]}, "conductivity_mass_in_electron_masses": {"300 K": [0.29, 0.29, 0.31, 0.48], "600 K": [0.36, 0.36, 0.37, 0.53], "900 K": [0.46, 0.46, 0.47, 0.62]}, "seebeck_mass_in_electron_masses": {"300 K": [0.91, 0.91, 0.91, 0.87], "600 K": [0.95, 0.95, 0.95, 0.89], "900 K": [0.96, 0.96, 0.95, 0.9]}, "highest_power_factor_over_relaxation_time_1e10_W_per_m_K2_s": {"300 K": 2.8, "600 K": 4.9, "900 K": 3.3}, "doping_at_that_power_factor_per_cm3": {"300 K": 7e+20, "600 K": 1e+21, "900 K": 1e+21}, "seebeck_coefficient_at_that_power_factor_microvolt_per_K": {"300 K": 21, "600 K": 27, "900 K": 22}, "overlap_of_these_bands_eV": 0.53}, "ground_state": {"method": "r²SCAN+rVV10", "program": "dft", "energy_above_hull_meV_per_atom": 59, "magnetic_order": "none"}, "notes_on_the_results": {"notes": ["The undoped crystal's own electrons and holes change the coefficient by 10 μV/K or more up to 10²⁰ per cm³ at 300 K, up to 10²¹ at 600 K and up to 10²¹ at 900 K, and the second set's often at heavier doping and lower temperature too. Those values, of which some even have their sign reversed, hang on the overlap, and on giving electrons and holes the same relaxation time. r²SCAN can close a real gap. HSE06 gives these bands no gap.", "The bands have an overlap of 0.53 eV, against an overlap of 0.42 eV without spin–orbit coupling. A narrow gap or an overlap can change much with the method, and these results with it.", "The sums count the calculated bands' states within 1.2 eV of the band edges, with BoltzTraP2's limit on the Fermi function's argument (fd._FD_XMAX) set to 60. For the second set, our script finds the mean squared velocity at each energy in bins of 0.005 meV, on up to eight randomly shifted k-meshes.", "BoltzTraP2 interpolated the bands from 5,003 k-points that symmetry leaves distinct, and misses further points near the edges by about 1 meV. The crystal's lattice planes lie up to 16.3 Å apart, so each k-point near a band edge was put on a line of 16 across the zone, at right angles to those planes. As a check, the sums were repeated with lines of half as many, and with a Fourier series that is smoother from one line to the next, and on a coarser mesh of the interpolated bands, each time with other random shifts. That changes the given tables of Seebeck coefficients and conductivities by 2% or less, with a coefficient's size taken as at least 86 μV/K and at most 500.", "If the real crystal has a gap, even HSE06 may leave it too narrow or closed, since the structure was relaxed without one, which can move the bonds that set it.", "The undoped values hang on the overlap, and the coefficient above all on the assumption that electrons and holes have the same relaxation time. At 900 K the two sets disagree even in its sign, so the bands alone don't settle it.", "The highest power factor is sought among the dopings of 10¹⁷ to 10²¹ per cm³ that give the coefficient the carriers' own sign, and leave the Fermi level within 0.5 eV of the overlap. At 600 and 900 K it is still rising at one of those limits. At 300, 600 and 900 K its coefficient is under 100 μV/K in size, so the carriers' own conduction of heat would leave a poor thermoelectric.", "The remaining notes are on the crystal's structure and ground state.", "Spin–orbit coupling takes the ground state's density of states at the Fermi level from 0.16 to 0.22 per eV per atom."]}, "run_times": {"this_property": ["r²SCAN single point, 2 runs (9 atoms): 9 s (72 k-points) and 22 s (441 k-points) on 4 vCPUs (AMD EPYC).", "r²SCAN single point with band energies, 2 runs (9 atoms, 225 k-points): 11 s (bands at 115 k-points) and 25 s (bands at 401 k-points) on 16 vCPUs (AMD EPYC).", "r²SCAN single point with band energies, 2 runs (9 atoms, 225 k-points): 22 s (bands at 21 k-points) and 29 s (bands at 35 k-points) on 4 vCPUs (AMD EPYC).", "r²SCAN+SOC single point with band energies, 4 runs (9 atoms, 300 k-points): from 38 s (bands at 27 k-points) to 80 s (bands at 261 k-points) on 16 vCPUs (AMD EPYC), summing to 4.3 min.", "r²SCAN+SOC single point with band energies, 18 runs (9 atoms, 300 k-points): from 64 s to 6.0 min (both of those: bands at 240 k-points) on 16 vCPUs (Intel Xeon), summing to 41 min.", "BoltzTraP2, band interpolation and Boltzmann transport, 2 runs (9 atoms, 7 bands, 5,003 irreducible k-points): 4.1 to 4.3 min each on 16 vCPUs (AMD EPYC).", "BoltzTraP2, band interpolation and Boltzmann transport, 2 runs (9 atoms, 7 bands): 1.8 min (2,519 irreducible k-points) and 4.1 min (5,003 irreducible k-points) on 4 vCPUs (AMD EPYC).", "Together these used 15 vCPU-hours."]}}